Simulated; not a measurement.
{"material": "amorphous SiO₂/largely crystalline HfO₂ with an oxide layer of Ta, at 10.9×10¹⁴ cations/cm²", "family": "thinner and thicker dipole layers between amorphous silica and largely crystalline hafnia", "design": {"dopant": "Ta", "codopant": null, "share": 50, "cations": 12}, "added_cations_1e14_per_cm2": {"Ta": 10.88}, "method": "Learned potentials made this structure. NEP89 quenched the two films, and PET-MAD relaxed them, and then, with every mass set to 25 u, melted the middle of the stack at 5000 K, held it at 3200 K for 4.5 ps, cooled it to 1400 K in 9 ps and then to 100 K, and relaxed it. r²SCAN at 500 eV (PAW, Γ point, dipole correction) then relaxed it for up to 12 steps, towards 0.12 eV/Å. Atoms tagged 0 stayed where the potentials put them, and those tagged 2 moved as one body. The undoped stacks' and crystalline oxides' values were calculated beforehand in the DFT code, with the same PAW files. A threshold shift is the vacuum step of a blank, which is the same stack with a layer of HfO₂, less this stack's. The blank's layer has as many cations as this one. What HSE06 adds to the blank is taken from a blank with eight. No cell was tested for whether bonds still join the silica to the hafnia.", "check_against_measurements": "At this dose the method failed its check. With La, Al and Y, mean shifts from the blank were 0.37 V off, where predicting no shift gives 0.29, though the three came out in the measured order. From the stack with no layer, which wasn't the check's zero, they were 0.20 V off. The measured values were interpolated or scaled from other doses, and the other elements and quantities are unchecked at this one. Measured with Ta alone, in other stacks: about +0.1 V from a cap of unknown dose (Sato et al., VLSI Symposium 2008).", "limits": "There is no silicon channel, gate metal or fixed charge, and the layer was put at the interface by hand. The potentials have no explicit long-range electrostatics. PET-MAD's energies favour large dipoles more than r²SCAN's do, so it probably exaggerates differences between layers. The slab's free faces can set its gap. The melt's height is fixed by an assumed volume for each oxide, which the added thickness mostly repeats.", "note": "This is one small glass. Its step scatters from glass to glass by 0.6 to 1.2 V, depending on the layer, so only the mean of many is a prediction. A state's shares are as the DFT code divides it among the atoms, and another division would give other shares.", "zero_of_the_shifts": "The blank only adds HfO₂ to HfO₂, which should shift nothing, yet its vacuum step lies 0.41 ± 0.05 V from that of the stack with no layer, for an unknown cause. So the zero of these shifts is unsure by about that much, and those from the blank were mostly more negative than the measured ones. This layer's mean shift is negative from the blank and positive from the stack with no layer, so the calculation doesn't show which way it moves a threshold.", "threshold_shift_of_all_cells_V": {"mean": -0.365, "standard_error": 0.061, "cells": 128, "mean_from_the_stack_with_no_layer": 0.045}, "r2SCAN": {"vacuum_step_hafnia_less_silica_eV": -1.202, "slab_gap_eV": 3.454, "highest_filled_state_shares": {"Si": 0.0, "O": 0.95, "Hf": 0.05, "Ta": 0.0}, "lowest_empty_state_shares": {"Si": 0.0, "O": 0.34, "Hf": 0.04, "Ta": 0.62}, "threshold_shift_V": -0.559, "largest_force_left_eV_per_angstrom": 0.38, "dopants": {"Ta": {"effective_coordination_number": 5.24, "oxygen_bond_angstrom": 1.948, "share_of_its_oxygens_on_Si": 0.21, "share_of_its_oxygens_on_Hf": 0.49}}, "Si_O_Si_bridges": 43, "oxygens_on_one_Si": 10, "O_O_bonds": 0}, "structure_from_the_learned_potentials": {"cell_angstrom": [10.5, 10.5, 31.0], "elements": "Si O O Si O O O O O O O O O O Si O O O O Si O Si O Si O O O Si O O Si O Si Si O O O O O Si O O Si Si Si Si Si O O O O O O Si Si O O O Si Si Si Si O O O O O O Si Si O O O O Hf O O Hf Hf O O Hf O O O O O Hf Hf O O Hf Hf O O Hf O O O O O Hf O O O Hf Hf Hf O O Hf O O O Hf O O O O O O O O Hf O Hf Hf Hf Hf O O O O O O O O Hf Hf Hf Hf O O O O O Ta O O Ta O O Ta Ta Ta O O O O Ta O O O O O O O O Ta O O Ta Ta O O O O Ta O O Ta Ta O O O O", "tags": "100111110011010010000000101011011001100100010100000110010011110011111001221221222221111112221121211121212221121212221122112211212111221212221111111111111111111111111111111111111111111111", "positions_angstrom": [[5.375, 4.982, 9.686], [6.033, 1.217, 6.158], [3.886, 8.082, 8.474], [3.12, 3.139, 10.944], [2.608, 8.551, 14.26], [1.147, 6.577, 11.583], [9.567, 0.335, 10.237], [6.695, 4.166, 10.059], [4.447, 2.524, 7.885], [1.002, 2.716, 5.121], [3.647, 2.591, 12.383], [6.824, 1.515, 10.094], [8.086, 0.843, 7.844], [1.351, 8.01, 9.523], [3.244, 1.565, 8.414], [6.092, 9.52, 7.69], [1.8, 4.002, 11.242], [9.304, 9.105, 7.893], [6.905, 5.936, 5.887], [1.547, 9.244, 5.725], [5.449, 5.414, 8.137], [9.769, 4.477, 8.354], [0.288, 3.91, 7.254], [2.596, 6.413, 5.848], [3.732, 10.493, 12.903], [10.462, 9.365, 5.446], [7.598, 9.452, 9.61], [6.982, 0.121, 6.86], [4.018, 8.026, 12.072], [4.114, 4.099, 10.137], [2.14, 1.703, 5.736], [3.837, 6.408, 15.874], [5.011, 6.781, 12.088], [4.805, 9.402, 8.661], [7.857, 9.764, 5.792], [8.907, 3.279, 9.158], [4.204, 5.642, 12.999], [8.753, 5.523, 7.664], [1.642, 5.239, 5.25], [2.061, 9.42, 15.527], [5.622, 3.816, 5.985], [9.032, 7.354, 5.829], [8.516, 5.862, 6.1], [6.69, 10.425, 10.529], [4.952, 2.414, 6.334], [9.147, 10.011, 11.686], [9.152, 8.893, 6.258], [4.192, 6.049, 5.829], [2.104, 0.169, 5.184], [2.278, 7.878, 5.143], [9.487, 4.816, 5.239], [2.809, 1.909, 9.927], [9.792, 8.534, 11.302], [5.515, 5.344, 6.501], [2.284, 7.912, 8.225], [5.225, 9.802, 10.213], [2.138, 6.531, 7.403], [2.01, 1.713, 7.372], [8.787, 10.255, 8.889], [0.837, 8.078, 11.054], [0.661, 5.122, 11.067], [7.693, 2.92, 10.215], [3.814, 0.082, 8.252], [1.738, 9.137, 7.329], [0.121, 5.201, 9.541], [9.627, 10.44, 13.179], [8.141, 2.909, 11.789], [6.468, 6.765, 15.695], [3.022, 9.046, 12.775], [0.465, 4.179, 5.664], [3.65, 2.209, 5.387], [0.485, 9.657, 15.497], [7.305, 10.119, 25.812], [2.057, 3.108, 25.83], [10.303, 10.206, 20.479], [2.058, 10.113, 25.818], [4.501, 6.605, 25.879], [5.376, 6.694, 20.118], [5.93, 3.108, 24.338], [9.745, 3.112, 25.876], [7.305, 3.116, 25.806], [0.685, 10.114, 24.346], [9.746, 6.615, 25.87], [1.573, 9.894, 19.327], [8.831, 6.529, 21.932], [0.943, 10.353, 22.139], [3.467, 3.098, 21.755], [5.305, 10.12, 20.078], [2.282, 4.791, 21.73], [2.057, 6.615, 25.828], [4.501, 3.103, 25.874], [0.687, 3.115, 24.355], [4.94, 3.384, 20.279], [8.797, 3.122, 21.906], [10.07, 4.863, 24.06], [7.851, 8.342, 21.888], [2.093, 8.361, 23.866], [9.441, 8.325, 20.342], [6.232, 10.155, 22.092], [8.76, 10.149, 21.959], [7.342, 8.363, 23.861], [8.241, 1.034, 18.072], [10.068, 8.364, 24.054], [10.216, 4.627, 16.733], [2.096, 4.866, 23.873], [8.6, 8.364, 25.443], [3.349, 1.356, 25.451], [7.466, 1.354, 21.76], [9.019, 1.346, 20.216], [7.343, 4.871, 23.857], [2.313, 1.376, 21.81], [4.5, 10.106, 25.876], [1.013, 6.38, 22.125], [9.746, 10.114, 25.869], [8.596, 1.363, 25.44], [7.34, 1.364, 23.854], [3.589, 2.481, 19.101], [3.788, 0.449, 21.087], [10.069, 1.366, 24.056], [4.814, 1.356, 24.055], [4.123, 8.379, 20.329], [10.368, 3.027, 14.334], [4.819, 4.86, 24.063], [3.349, 8.355, 25.452], [7.346, 4.542, 16.869], [7.597, 4.89, 21.807], [8.597, 4.863, 25.443], [10.407, 6.481, 20.445], [5.931, 10.109, 24.344], [0.862, 3.103, 22.172], [8.066, 5.347, 13.855], [4.998, 4.535, 18.271], [2.093, 1.368, 23.866], [4.817, 8.357, 24.061], [3.92, 5.376, 20.754], [7.307, 6.614, 25.822], [7.292, 9.232, 14.46], [0.688, 6.614, 24.351], [5.936, 6.61, 24.349], [3.352, 4.856, 25.456], [2.416, 1.15, 18.452], [9.063, 4.794, 20.087], [0.972, 4.554, 20.134], [6.756, 8.344, 20.222], [1.04, 1.695, 20.048], [7.812, 2.769, 14.611], [7.493, 7.344, 14.281], [1.52, 7.275, 19.456], [2.433, 8.717, 16.923], [5.37, 5.937, 17.133], [10.03, 4.691, 12.109], [1.639, 5.229, 14.992], [8.17, 8.406, 18.434], [3.501, 5.107, 14.663], [8.832, 4.821, 17.971], [7.508, 10.205, 11.909], [9.327, 7.786, 14.354], [6.587, 1.979, 17.309], [2.787, 0.416, 15.354], [10.122, 3.101, 20.517], [3.941, 10.245, 18.48], [5.316, 1.768, 14.742], [6.231, 6.626, 22.138], [2.817, 3.127, 14.874], [6.927, 10.007, 18.491], [9.222, 2.987, 18.492], [1.718, 9.179, 11.842], [9.453, 9.944, 18.532], [0.952, 3.554, 15.718], [6.426, 7.175, 12.708], [5.267, 6.322, 10.574], [2.822, 8.429, 18.791], [6.457, 2.977, 15.808], [6.225, 3.15, 22.196], [6.455, 4.841, 20.206], [8.763, 0.637, 16.196], [1.386, 2.258, 17.019], [9.132, 9.702, 14.956], [9.324, 6.615, 18.46], [6.208, 1.59, 20.14], [3.669, 1.519, 14.02], [8.858, 3.82, 13.288], [5.099, 4.338, 15.541], [4.217, 7.046, 18.27], [8.436, 8.492, 16.67], [6.698, 6.806, 18.326]]}, "structure_after_r2SCAN": {"cell_angstrom": [10.5, 10.5, 31.0], "elements": "Si O O Si O O O O O O O O O O Si O O O O Si O Si O Si O O O Si O O Si O Si Si O O O O O Si O O Si Si Si Si Si O O O O O O Si Si O O O Si Si Si Si O O O O O O Si Si O O O O Hf O O Hf Hf O O Hf O O O O O Hf Hf O O Hf Hf O O Hf O O O O O Hf O O O Hf Hf Hf O O Hf O O O Hf O O O O O O O O Hf O Hf Hf Hf Hf O O O O O O O O Hf Hf Hf Hf O O O O O Ta O O Ta O O Ta Ta Ta O O O O Ta O O O O O O O O Ta O O Ta Ta O O O O Ta O O Ta Ta O O O O", "tags": "100111110011010010000000101011011001100100010100000110010011110011111001221221222221111112221121211121212221121212221122112211212111221212221111111111111111111111111111111111111111111111", "positions_angstrom": [[5.532, 4.962, 9.679], [6.033, 1.217, 6.158], [3.886, 8.082, 8.474], [3.262, 3.15, 10.901], [2.836, 8.524, 14.227], [1.043, 6.606, 11.616], [9.606, 0.397, 10.184], [6.954, 4.313, 10.022], [4.447, 2.524, 7.885], [1.002, 2.716, 5.121], [3.586, 2.634, 12.406], [6.834, 1.583, 10.061], [8.086, 0.843, 7.844], [1.397, 8.014, 9.55], [3.244, 1.565, 8.414], [6.092, 9.52, 7.69], [2.121, 4.276, 10.941], [9.304, 9.105, 7.893], [6.905, 5.936, 5.887], [1.547, 9.244, 5.725], [5.449, 5.414, 8.137], [9.769, 4.477, 8.354], [0.288, 3.91, 7.254], [2.596, 6.413, 5.848], [3.703, 10.546, 12.892], [10.462, 9.365, 5.446], [7.621, 9.496, 9.623], [6.982, 0.121, 6.86], [4.112, 8.072, 11.99], [4.493, 3.862, 10.186], [2.14, 1.703, 5.736], [4.113, 6.332, 15.866], [5.096, 6.815, 12.042], [4.805, 9.402, 8.661], [7.857, 9.764, 5.792], [8.991, 3.216, 9.101], [4.344, 5.689, 13.001], [8.753, 5.523, 7.664], [1.642, 5.239, 5.25], [2.306, 9.375, 15.501], [5.622, 3.816, 5.985], [9.032, 7.354, 5.829], [8.516, 5.862, 6.1], [6.712, 10.494, 10.519], [4.952, 2.414, 6.334], [9.195, 10.105, 11.64], [9.152, 8.893, 6.258], [4.192, 6.049, 5.829], [2.104, 0.169, 5.184], [2.278, 7.878, 5.143], [9.487, 4.816, 5.239], [2.828, 1.92, 9.93], [9.795, 8.614, 11.252], [5.515, 5.344, 6.501], [2.284, 7.912, 8.225], [5.252, 9.849, 10.202], [2.138, 6.531, 7.403], [2.01, 1.713, 7.372], [8.806, 10.273, 8.874], [0.826, 8.103, 11.06], [0.776, 5.142, 10.981], [7.785, 2.94, 10.184], [3.814, 0.082, 8.252], [1.738, 9.137, 7.329], [0.092, 5.254, 9.522], [9.76, 10.546, 13.099], [8.274, 2.865, 11.733], [6.783, 6.72, 15.5], [3.103, 9.058, 12.725], [0.465, 4.179, 5.664], [3.65, 2.209, 5.387], [0.734, 9.616, 15.406], [7.953, 10.103, 25.595], [2.705, 3.092, 25.612], [10.953, 10.238, 20.297], [2.705, 10.096, 25.6], [5.148, 6.589, 25.661], [5.994, 6.594, 19.822], [6.578, 3.092, 24.121], [10.392, 3.096, 25.658], [7.952, 3.099, 25.588], [1.332, 10.097, 24.128], [10.394, 6.599, 25.652], [2.172, 9.911, 19.128], [9.489, 6.545, 21.771], [1.589, 10.348, 21.936], [4.07, 3.081, 21.473], [5.878, 10.052, 19.895], [2.927, 4.8, 21.525], [2.705, 6.599, 25.611], [5.149, 3.087, 25.656], [1.334, 3.098, 24.137], [5.55, 3.322, 20.038], [9.428, 3.115, 21.751], [10.718, 4.846, 23.843], [8.509, 8.334, 21.667], [2.741, 8.344, 23.649], [10.164, 8.366, 20.193], [6.887, 10.09, 21.815], [9.39, 10.159, 21.766], [7.989, 8.346, 23.644], [8.554, 1.113, 18.01], [10.716, 8.348, 23.837], [10.193, 4.668, 16.799], [2.744, 4.849, 23.656], [9.247, 8.347, 25.226], [3.997, 1.339, 25.234], [8.122, 1.352, 21.543], [9.695, 1.368, 20.056], [7.991, 4.854, 23.639], [2.94, 1.372, 21.593], [5.148, 10.089, 25.659], [1.665, 6.375, 21.935], [10.394, 10.097, 25.651], [9.244, 1.347, 25.222], [7.988, 1.347, 23.637], [4.234, 2.366, 18.835], [4.46, 0.481, 20.912], [10.717, 1.35, 23.838], [5.461, 1.34, 23.837], [4.804, 8.317, 20.167], [10.508, 3.088, 14.439], [5.466, 4.843, 23.846], [3.997, 8.339, 25.234], [7.462, 4.405, 16.691], [8.247, 4.911, 21.611], [9.244, 4.846, 25.226], [11.067, 6.493, 20.259], [6.579, 10.093, 24.126], [1.479, 3.1, 21.97], [8.287, 5.333, 13.653], [5.347, 4.654, 18.324], [2.741, 1.352, 23.649], [5.465, 8.34, 23.843], [4.642, 5.359, 20.68], [7.954, 6.598, 25.605], [7.516, 9.231, 14.414], [1.335, 6.597, 24.134], [6.584, 6.593, 24.131], [4.0, 4.84, 25.239], [2.936, 1.163, 18.174], [9.756, 4.828, 20.001], [1.636, 4.542, 19.946], [7.503, 8.126, 19.938], [1.683, 1.712, 19.847], [7.94, 2.629, 14.437], [7.741, 7.376, 14.06], [2.199, 7.24, 19.3], [2.774, 8.597, 16.818], [5.782, 5.795, 16.888], [10.348, 4.39, 12.047], [1.814, 5.303, 15.114], [8.845, 8.478, 18.303], [3.643, 5.08, 14.649], [8.773, 4.964, 18.099], [7.562, 10.319, 11.891], [9.559, 7.824, 14.088], [6.827, 1.806, 17.141], [3.0, 0.405, 15.52], [10.741, 3.119, 20.35], [4.494, 10.182, 18.292], [5.402, 1.742, 14.604], [6.89, 6.54, 21.886], [2.936, 3.149, 14.913], [7.434, 9.936, 18.383], [9.202, 3.073, 18.469], [1.743, 9.152, 11.876], [9.962, 10.029, 18.353], [1.01, 3.708, 15.848], [6.552, 7.239, 12.573], [5.272, 6.296, 10.539], [3.444, 8.44, 18.603], [6.648, 2.852, 15.688], [6.841, 3.142, 21.953], [7.274, 4.712, 19.842], [9.042, 0.65, 16.1], [1.631, 2.438, 17.102], [9.376, 9.722, 14.874], [9.765, 6.657, 18.433], [6.927, 1.574, 19.866], [3.693, 1.558, 14.04], [9.046, 3.746, 13.233], [5.253, 4.245, 15.498], [4.971, 7.207, 18.017], [8.882, 8.454, 16.507], [7.343, 6.453, 18.069]]}, "run_times": ["melt and quench of 2 cells with the learned potential PET-MAD, 64 runs (186 atoms): 2,757 to 5,511 s each on 4 vCPUs (AMD EPYC, Intel Xeon).", "r²SCAN relaxation, 128 runs (186 atoms): 140 to 1,916 s each on 16 vCPUs (AMD EPYC, Intel Xeon).", "HSE06 single point, 4 runs (186 atoms): 699 to 1,373 s each on 16 vCPUs (AMD EPYC, Intel Xeon)."]}